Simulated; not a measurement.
{"formula": "MnCoAl2", "space_group": "P4/mmm", "property": "vacancy", "of": {"defect": "Mn vacancy", "ends_as": "Co on Mn's site beside a vacancy of Co", "charge": 0}, "method": {"name": "r²SCAN supercell, relaxed in a fixed cell", "program": "dft", "known_error": "In 25 pure metals the vacancy's energy was 0.3 eV from the measured one on average and up to 1.1 eV off; no alloy or metallic compound was checked, and of magnetic compounds only two oxides, whose O vacancies were 0.3 and 0.9 eV too high."}, "notes": ["Those differ slightly, which adds to the error of any difference between the runs, and can by itself fail a check.", "It is in a ferrimagnetic supercell of 64 atoms that repeats every 10.1 Å.", "In the compound the chemical potential of Mn is at most its element's, and wherever it is lower, the vacancy costs less by as much.", "The remaining notes are on the crystal's structure and ground state.", "r²SCAN puts the magnetic metals Cr, Fe and Co too low in energy beside many of their compounds, so one that has been made can seem unstable, most of all where that element is among its competing phases.", "r²SCAN can give a metal moments that are too large, or that the real one lacks, and can choose the wrong order."], "caution": "The crystal's structure or ground state is in some doubt; see the notes after the results.", "structure": {"cell": {"a": 2.801, "c": 6.32}, "sites": [["Mn", "1a", 0, 0, 0], ["Co", "1b", 0, 0, 0.5], ["Al", "2h", 0.5, 0.5, 0.2737]], "relaxed_in": "r²SCAN", "starting_structure": "a calculated one from the Materials Project"}, "values": {"formation_energy_with_its_atom_put_in_its_element_eV": 1.11, "the_same_with_no_atom_moved_eV": 1.45, "element_as": "antiferromagnetic δ-Mn (space group Im-3m, lower in r²SCAN than its usual form)", "change_of_net_moment_muB": null}, "ground_state": {"method": "r²SCAN", "program": "dft", "energy_above_hull_meV_per_atom": 20, "magnetic_order": "ferrimagnetic"}, "notes_on_the_results": {"notes": ["Relaxing moves the nearest atoms: 8 Al by 0.05 Å inwards; 4 Mn by 0.02 Å outwards. One Co atom moves into the empty site and leaves its own, so the defect is an antisite beside a vacancy of Co. The distances that shorten by 0.4 Å or more, to under 3.6 Å, are 4 Al–Co from 5.28 to 2.57 Å, 4 Co–Mn from 4.22 to 2.82 Å and 1 Co–Co from 6.32 to 3.08 Å.", "A state with another net moment lies within 0.01 eV of this one, so its moment is unsure.", "A learned potential (PET-OMat) gave DFT its first guess, and found no other low minimum by pushing the atoms around this vacancy. The potential also relaxed nearby atoms of other elements into the empty site. Only its lowest result was a further starting structure for DFT, with one Co moved in from 3.2 Å away. That led to the lowest form. A form with the site still empty could persist behind a barrier, which wasn't calculated. Such a search can miss a still lower form. Also relaxed: the same site from its first guess, 0.20 eV higher (its largest move is Mn's 0.08 Å).", "The remaining notes are on the crystal's structure and ground state.", "Learned potentials relaxed some other structures of this formula and put them higher, and DFT didn't calculate them, so one may still be lower."]}, "run_times": {"this_property": ["The learned potential PET-OMat, relaxations of a supercell with a vacancy (63 atoms, 1 defect position): 30 s on 16 vCPUs (AMD EPYC).", "r²SCAN relaxation in a fixed cell (63 atoms, 3×3×3 k-mesh, spin-polarised, 4 steps): 6.4 min on 16 vCPUs (AMD EPYC).", "r²SCAN relaxation in a fixed cell (63 atoms, 3×3×3 k-mesh, spin-polarised, 3 steps): 48 min on 4 vCPUs (Intel Xeon).", "r²SCAN single point, 3 runs (spin-polarised): from 14 s (4 atoms, 432 k-points) to 43 min (63 atoms, 3×3×3 k-mesh) on 4 vCPUs (Intel Xeon), summing to 45 min.", "r²SCAN single point, 2 runs (63 atoms, spin-polarised): 2.6 min (3×3×3 k-mesh) and 10 min (192 k-points) on 16 vCPUs (Intel Xeon).", "r²SCAN relaxation in a fixed cell (63 atoms, 3×3×3 k-mesh, spin-polarised, 5 steps): 9.1 min on 4 vCPUs (Intel Xeon).", "r²SCAN relaxation in a fixed cell (64 atoms, 3×3×3 k-mesh, spin-polarised, 4 steps): 3.0 min on 16 vCPUs (Intel Xeon).", "r²SCAN single point (63 atoms, 192 k-points, spin-polarised): 15 min on 16 vCPUs (Intel Xeon).", "r²SCAN single point (63 atoms, 3×3×3 k-mesh, spin-polarised): 8.2 min on 4 vCPUs (Intel Xeon).", "Together these used 17 vCPU-hours.", "Its runs, timed or not, include those on the perfect crystal, but not any shared ones behind its element's energy.", "Besides those, the learned potential PET-OMat, relaxations with an atom of another element moved into the empty site: 5 min on 16 vCPUs (AMD EPYC), for 64 vacancies at once."]}}